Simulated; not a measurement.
{"formula": "Fe2Pd3Pt3", "space_group": "Pmmm", "property": "magnetic moments under pressure", "method": {"name": "r²SCAN, from cells of slightly less and more volume with the shape and atoms relaxed, at 0 K", "program": "dft", "known_error": "In our tests of r²SCAN on three strongly magnetic metals, the net moment's fall with pressure was within 12% of the measured one in two of them, but three times too small in YFe₂, and in 29 crystals whose d ln m/d ln V was 1 or more, another meta-GGA found no magnetic order in half, and typically differed by a factor of two in the rest."}, "notes": ["The values leave out spin–orbit coupling.", "The remaining notes are on the crystal's structure and ground state.", "r²SCAN puts the magnetic metals Cr, Fe and Co too low in energy beside many of their compounds, so one that has been made can seem unstable, most of all where that element is among its competing phases.", "r²SCAN can give a metal moments that are too large, or that the real one lacks, and can choose the wrong order."], "caution": "The crystal's structure or ground state is in some doubt; see the notes after the results.", "structure": {"cell": {"a": 3.866, "b": 3.905, "c": 7.706}, "sites": [["Fe", "2q", 0, 0, 0.2502], ["Pd", "1e", 0, 0.5, 0], ["Pd", "2t", 0.5, 0.5, 0.249], ["Pt", "1b", 0.5, 0, 0], ["Pt", "1d", 0.5, 0, 0.5], ["Pt", "1g", 0, 0.5, 0.5]], "relaxed_in": "r²SCAN", "starting_structure": "a calculated one from the Alexandria database"}, "values": {"log_moment_slope_with_log_volume": 0.22, "hydrostatic_bulk_modulus_GPa": 217}, "ground_state": {"method": "r²SCAN", "program": "dft", "energy_above_hull_meV_per_atom": 5, "magnetic_order": "ferromagnetic", "kind_of_order_is_decided_in_this_method": false}, "notes_on_the_results": {"notes": ["With 2% less and more volume (steps of 0.02 in ln V), and the shape and atoms relaxed, in the same magnetic order, the pressure changes by +4.56 and −4.11 GPa, which is a bulk modulus of 217 GPa. Each 1% of volume changes a by 0.33%, b by 0.33% and c by 0.35%.", "The integral of the spin density's size, which is 1.27 μB per atom, changes by −0.47% when squeezed and by +0.42% when stretched, so d ln m/d ln V is 0.22. The net moment changes by −0.031 and +0.026 μB per formula unit.", "The remaining notes are on the crystal's structure and ground state.", "The magnetic order is undecided, since the lowest states are too close to rank with confidence."]}, "run_times": {"this_property": ["r²SCAN relaxation in a fixed cell, 6 runs (8 atoms, 800 k-points, spin-polarised): from 18 s (2 steps) to 29 s (3 steps) on 16 vCPUs (AMD EPYC), summing to 2.4 min."]}}